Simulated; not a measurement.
{"formula": "Rb4OsO4", "space_group": "I4/m", "property": "band gap", "method": {"name": "HSE06, without phonons or spin–orbit coupling", "program": "dft", "known_error": "In our one test on a magnet of a 4d or 5d metal HSE06's gap was about 2 eV wider than the measured one, and in 44 magnetic insulators of 3d metals it missed by 0.7 eV on average."}, "notes": ["Whether the gap is direct is judged in the zone of the magnetic cell, which is twice as large as the crystal's primitive cell and folds its bands.", "Spin–orbit coupling, which is left out, may change this gap.", "An atomic sphere holds only a third to three quarters of a 4d or 5d ion's spin.", "The remaining notes are on the crystal's structure and ground state.", "The magnetic orders were compared without spin–orbit coupling, which is strong on Os, and can change which is lowest.", "r²SCAN can choose the wrong magnetic order, or give one to a crystal that really has none."], "values": {"band_gap_eV": 2.28, "gap_type": "indirect, but nearly direct", "least_direct_gap_eV": 2.29, "band_gap_with_spin_orbit_eV": null, "sizes_of_the_largest_moments_within_atomic_spheres_μB": {"Os": 0.86, "O": 0.14}}, "structure": {"cell": {"a": 8.12, "c": 5.68}, "sites": [["Rb", "8h", 0.2067, 0.4071, 0], ["Os", "2a", 0, 0, 0], ["O", "8h", 0.0709, 0.777, 0]], "relaxed_in": "r²SCAN", "starting_structure": "a calculated one from the Alexandria database"}, "ground_state": {"method": "r²SCAN", "program": "dft", "energy_above_hull_meV_per_atom": 0, "band_gap_eV": 1.06, "band_gap_with_spin_orbit_eV": 0.89, "magnetic_order": "antiferromagnetic"}, "notes_on_the_results": {"notes": ["HSE06 with spin–orbit coupling isn't set up here for magnets. The change that the coupling makes in r²SCAN would leave a gap of 2.11 eV, but what it does to this partly filled shell there needn't hold in HSE06."]}, "run_times": {"this_property": ["HSE06 single point with band energies (18 atoms, 24 k-points, bands at 6 k-points, spin-polarised): 52 s on 16 vCPUs (Intel Xeon)."]}}